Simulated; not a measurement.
{"formula": "Mg2ZrRh3", "space_group": "P4/mmm", "property": "optical response and colour of a metal", "method": {"name": "r²SCAN", "program": "dft", "known_error": "In our tests on 21 metals, its reflectance near 633 nm missed the measured one by 4 percentage points in the median, but by 19 to 28 in copper, TiN and AuAl₂, and in an earlier test by 38 in VN."}, "notes": ["The spectrum is that of independent particles, without local fields or spin–orbit coupling. The free electrons' damping isn't calculated, but taken as 0.1 eV. The transitions between bands are smeared by 0.1 eV, and their lifetimes, which would smooth peaks and dips, are left out.", "A reflectance is a flat surface's at normal incidence, and the colour is that of its mirror reflection in daylight. They and ε are means over polarisations. The film is free-standing and has that mean ε, and the sunlight is AM1.5G. The sphere is far smaller than the wavelength, and a value for a range is a mean over photon energy.", "The lowest plasmon is taken as the first energy at which ε₁ rises through zero with an ε₂ under 2, or under 5 if that zero is sharp. The strongest peak of energy loss can lie far higher. Over 8 eV ε₁ often grazes zero, so the plasmon can be many eV wide, and another zero could have counted. Its energy hasn't been tested against measurement."], "structure": {"cell": {"a": 3.201, "c": 9.27}, "sites": [["Mg", "2g", 0, 0, 0.3438], ["Zr", "1a", 0, 0, 0], ["Rh", "1d", 0.5, 0.5, 0.5], ["Rh", "2h", 0.5, 0.5, 0.1679]], "relaxed_in": "r²SCAN", "starting_structure": "a calculated one from the Alexandria database"}, "values": {"unscreened_plasma_energy_of_free_electrons_eV": 4.47, "least_unscreened_plasma_energy_over_polarisations_eV": 4.18, "polarisation_of_plasmon_and_onset": "along c", "lowest_plasmon_eV": 8.74, "interband_onset_eV": null, "reflectance_percent": {"450 nm": 46, "550 nm": 49, "633 nm": 55, "650 nm": 56}, "permittivity_at_633_nm": {"ε1": -3.3, "ε2": 16}, "interband_ε2": {"0.5 eV": 60, "0.75 eV": 51, "1 eV": 37, "1.25 eV": 27, "1.5 eV": 22, "2 eV": 16, "3 eV": 11, "5 eV": 11}, "plasmonic_quality_−ε1/ε2_at_633_nm": 0.21, "colour_CIELAB": {"L*": 76, "a*": 2, "b*": 5, "C*": 5}, "sunlight_absorbed_by_an_opaque_piece_percent": 41, "daylight_through_a_10_nm_film_percent": 30, "width_of_hyperbolic_range_eV": 0.0, "absorption_of_a_small_sphere_in_water_um2_per_um3": {"400 to 700 nm": 19, "700 to 1350 nm": 5.7}, "mean_interband_ε2_from_800_to_2500_nm": 38}, "ground_state": {"method": "r²SCAN", "program": "dft", "energy_above_hull_meV_per_atom": 43, "magnetic_order": "none"}, "notes_on_the_results": {"notes": ["The free electrons' plasma energy is 4.47 eV (4.2 across c and 5.0 along c). The plasmon is given for light polarised along c, where the crystal conducts best. That polarisation's ε₁ first rises through zero at 3.10 eV, but with an ε₂ of 9.7 that is too damped to count as a plasmon. The lowest zero that is sharp, or has little loss, is the plasmon at 8.74 eV.", "Up to 8 eV, the mean ε₂ of the transitions between bands has a local peak of 13 at 4.5 eV. For light polarised along c, the ε₂ of the transitions between bands is already over 1 at 0.3 eV, the lowest energy that is looked at, so no onset is given. A clear window, in which it stays under 1 just above the plasmon, is looked for only where the plasmon lies under 5 eV.", "At 633 nm, depending on the polarisation, it reflects 55% across c and 53% along c, a contrast of 2 points.", "Between 0.5 and 5 eV, a small sphere of it in water absorbs with its most prominent peak at 3.96 eV, where its cross-section for each volume is 35 μm² per μm³ and ε is 0.44 + 6.5i for the polarisation that absorbs most. By 5 eV that cross-section has risen further, to 49. The sphere's plasmon needs ε₁ near −3.5 and a small ε₂.", "From 2.58 eV to 3.09 eV, ε₁ is negative for one polarisation and positive for another, and that is the widest of several such stretches. But to count as hyperbolic it has to be larger in size than ε₂ in both, and no such range is 0.05 eV wide. Within that stretch it comes nearest at 3.00 eV, where ε is 0.72 + 11i across c and −0.72 + 11i along c.", "The remaining notes are on the crystal's structure and ground state.", "The crystal lies 43 meV per atom above another structure of this formula, one built by analogy with a form of ScMg₂Rh₃, in space group P-3m1."]}, "run_times": {"this_property": ["r²SCAN single point with independent-particle optics (6 atoms, 588 k-points, 147-point k-mesh for the optics, 92 bands, k·p interpolation between the k-points): 59 s on 4 vCPUs (Intel Xeon)."]}}